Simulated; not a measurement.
{"formula": "ScMgIr2", "space_group": "P4/mmm", "property": "plasma frequency and Fermi velocity", "method": {"name": "r²SCAN", "program": "The DFT code and BoltzTraP2 26.3.1", "known_error": "In our tests on 28 metals, its plasma frequencies missed the measured ones by 13% in the median and were mostly too high, most of all in the magnets Fe and FeSn, at 1.7 and 2.6 times the measured."}, "notes": ["BoltzTraP2 interpolated the bands from 315 irreducible k-points. The sums over the Fermi surface are at 300 K, without spin–orbit coupling. The plasma frequency is Drude's, unscreened. All electrons are taken to have one mean free path λ, which isn't calculated. Correlations that make electrons heavier are left out."], "structure": {"cell": {"a": 4.422, "c": 3.194}, "sites": [["Sc", "1a", 0, 0, 0], ["Mg", "1c", 0.5, 0.5, 0], ["Ir", "2e", 0, 0.5, 0.5]], "relaxed_in": "r²SCAN", "starting_structure": "a calculated one from the Open Quantum Materials Database"}, "values": {"plasma_frequency_eV": 6.72, "rms_fermi_velocity_1e5_m_per_s": 9.16, "resistivity_times_mean_free_path_1e-16_ohm_m2": 10.2, "lowest_plasma_frequency_eV": 6.66, "highest_plasma_frequency_eV": 6.85, "resistivity_times_mean_free_path_along_best_axis_1e-16_ohm_m2": 10.2, "resistivity_times_mean_free_path_along_worst_axis_1e-16_ohm_m2": 10.2}, "ground_state": {"method": "r²SCAN", "program": "dft", "energy_above_hull_meV_per_atom": 11, "magnetic_order": "none"}, "notes_on_the_results": {"notes": ["The plasma frequency is 6.66 eV in the ab plane and 6.85 along c, with a root mean square of 6.72. On their own k-mesh, these sums have 0.32 states per eV and atom at the Fermi level."]}, "run_times": {"this_property": ["r²SCAN single point with band energies, 3 runs (4 atoms, 686 k-points): from 10 s (bands at 320 k-points) to 15 s (bands at 315 k-points) on 4 vCPUs (Intel Xeon), summing to 37 s.", "BoltzTraP2, band interpolation and Boltzmann transport, 2 runs (4 atoms, 4 bands): 7 s (315 irreducible k-points) and 8 s (125 irreducible k-points) on 4 vCPUs (AMD EPYC).", "Together these used 3.5 vCPU-minutes."]}}